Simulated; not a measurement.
{"formula": "BaNi3", "space_group": "R-3m", "property": "relaxed structure and formation energy", "method": {"name": "r²SCAN", "program": "dft", "known_error": "On magnetic metals in our tests, it missed measured formation enthalpies by 0.08 eV per atom and volumes by 2% on average. Its competing phases and elements may have used any of our builds. Put on one zero, their energies agreed within 0.13 meV per atom in nine of ten, but about one magnetic run in fifty ended in another state."}, "notes": ["A learned potential took the relaxation's first steps, and DFT finished it. No distortion of lower symmetry was looked for, except any that an order of spins or orbitals brings, so the crystal may be unstable against one.", "The hull is built from a list of measured and predicted phases of these elements, in the same method. Most of those were relaxed by a learned potential and then loosely by DFT, which in a few left the potential's cell as it was.", "In our tests the cohesive energies of 22 transition metals missed by 0.4 eV per atom on average, and a compound carries its elements' errors in proportion.", "The states at the Fermi level are averaged over about 0.1 eV.", "A label such as Ni1 counts that element's sites, in the structure's order.", "The formation energy is relative to bcc Ba and ferromagnetic fcc Ni."], "caution": "Some of these results are doubtful; see the notes after them.", "values": {"formation_energy_eV_per_atom": 0.021, "energy_above_hull_meV_per_atom": 32, "cohesive_energy_eV_per_atom": 3.98, "band_gap_eV": 0.0, "states_at_fermi_level_per_eV_per_atom": 0.64, "unenhanced_sommerfeld_coefficient_mJ_per_K2_per_mol_of_atoms": 1.51, "density_g_per_cm3": 6.77, "volume_Å3_per_atom": 19.22, "magnetic_order": "ferromagnetic", "kind_of_order_is_decided_in_this_method": false, "net_moment_μB_per_formula_unit": 0.52, "dimensions_of_bonding": 3, "is_polar": false, "nearest_neighbours_Å": {"Ni–Ni": 2.37, "Ba–Ni": 2.88}, "neighbours": {"Ba": "14 Ni (2 at 2.88, 6 at 3.39 and 6 at 3.55 Å, the nearest two 180° apart)", "Ni1": "6 Ni at 2.37 Å and 6 Ba at 3.55 Å", "Ni2": "6 Ni (3 at 2.37 and 3 at 2.40 Å) and 4 Ba (1 at 2.88 and 3 at 3.39 Å)"}, "lowest_mixture_of_other_formulas": [{"formula": "Ba2Ni3", "space_group": "P-3m1", "share_of_atoms": 0.625, "formation_energy_eV_per_atom": -0.018, "structure_is_from": "OQMD"}, {"formula": "Ni", "share_of_atoms": 0.375}], "energy_above_that_mixture_meV_per_atom": 32}, "structure": {"cell": {"a": 4.086, "c": 15.95}, "sites": [["Ba", "3a", 0, 0, 0], ["Ni", "3b", 0, 0, 0.5], ["Ni", "6c", 0, 0, 0.1803]], "relaxed_in": "r²SCAN", "before_relaxation": {"source": "a calculated one from the Alexandria database", "space_group": "R-3m", "cell": {"a": 4.128, "c": 16.172}, "sites": [["Ba", "3a", 0, 0, 0], ["Ni", "3b", 0, 0, 0.5], ["Ni", "6c", 0, 0, 0.1823]]}}, "notes_on_the_results": {"notes": ["Another state ties with parallel spins, which are shown by convention.", "Learned potentials relaxed some other structures of this formula and put them higher, and DFT didn't calculate them, so one may still be lower.", "The relaxed crystal is itself among the listed phases, one from Alexandria.", "The magnetic order is undecided, since the lowest states are too close to rank with confidence. DFT often gives a metal weak moments that the real one lacks, so this one's may not be real."]}, "run_times": {"relaxation_and_ground_state": ["The learned potential PET-OMat, first guess at the structure, which DFT may not use (4 atoms): 6 s on 4 vCPUs (Intel Xeon).", "r²SCAN single point, 8 runs: from 3 s (4 atoms, 500 k-points, light settings) to 19 s (8 atoms, 392 k-points, spin-polarised, light settings) on 4 vCPUs, summing to 72 s.", "r²SCAN single point, 5 runs (8 atoms, spin-polarised): from 6 s (250 k-points, light settings) to 16 s (1,728 k-points) on 16 vCPUs, summing to 48 s.", "r²SCAN relaxation, 4 runs (4 atoms, spin-polarised): from 6 s (675 k-points, 5 steps) to 45 s (3,456 k-points, 6 steps) on 16 vCPUs (Intel Xeon), summing to 81 s.", "r²SCAN single point with band energies (4 atoms, 3,456 k-points, bands at 264 k-points, spin-polarised): 23 s on 16 vCPUs (Intel Xeon).", "Together these used 46 vCPU-minutes."]}}